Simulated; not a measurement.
{"formula": "CaAlSiO4(OH)", "space_group": "P2_12_12_1", "property": "second-order optical susceptibility", "method": {"name": "r²SCAN perturbation theory to third order, for the electrons at low frequency with the ions held", "program": "The DFT code for the response for the crystal's structure, with our own scripts for the figures over directions", "known_error": "In our tests on 17 crystals with gaps over 1.5 eV in r²SCAN, a main entry was typically 15% from the one measured with infrared light and at worst 3 times it, in NaNO₂, and small entries were far rougher."}, "notes": ["The response has local fields but no excitons, and keeps r²SCAN's own gap, which is about 6.4 eV on its k-mesh, though a mesh can miss the band edges.", "d is half of χ⁽²⁾, in Voigt's notation with x, y and z along a, b and c. Symmetry, and Kleinman's at low frequency, gives the entries that aren't listed, and all change sign in the inverted crystal.", "A powder's d is Kurtz and Perry's root mean square over orientations, which ignores phase matching. The largest d is a size, without its sign.", "Miller's ratio is the powder's d over the cube of the mean linear susceptibility.", "The groups that contain hydrogen are held in one orientation here. In a real crystal such groups often turn or are disordered, which can average their share of the effect away.", "The remaining notes are on the crystal's structure and ground state.", "The gap in r²SCAN is typically 20 to 30% too narrow, by our tests."], "structure": {"cell": {"a": 5.68, "b": 7.048, "c": 8.529}, "sites": [["Ca", "4a", 0.0297, 0.1376, 0.3361], ["Al", "4a", 0.243, 0.2612, 0.9951], ["H", "4a", 0.0189, 0.9777, 0.0081], ["Si", "4a", 0.0124, 0.6192, 0.8099], ["O", "4a", 0.0046, 0.1039, 0.0652], ["O", "4a", 0.0101, 0.9286, 0.5715], ["O", "4a", 0.0726, 0.7878, 0.9316], ["O", "4a", 0.2322, 0.1475, 0.79], ["O", "4a", 0.2417, 0.6122, 0.6924]], "relaxed_in": "r²SCAN", "starting_structure": "a measured one from the Crystallography Open Database"}, "values": {"powder_d_pm_per_V": 0.05, "largest_d_with_pump_and_harmonic_polarised_alike_pm_per_V": 0.07, "light_polarised_for_that_d": "at θ = 55° from z and φ = 45° from x", "d_pm_per_V": {"d14": 0.06}, "refractive_indices_for_light_polarised": {"along a": 1.721, "along b": 1.742, "along c": 1.743}, "miller_ratio_pm_per_V": 0.006}, "ground_state": {"method": "r²SCAN", "program": "dft", "energy_above_hull_meV_per_atom": 0, "magnetic_order": "none"}, "notes_on_the_results": {"notes": ["The structure was relaxed with older ones, and in this build has forces of up to 0.02 eV/Å."]}, "run_times": {"this_property": ["r²SCAN DFPT Raman tensors and χ⁽²⁾ with their ground state (36 atoms, 18 k-points, further k-points of its own for the field's response): 3.3 min on 16 vCPUs (Intel Xeon)."]}}